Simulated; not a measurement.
{"material": "amorphous Ta₆₃Ti₃₇ oxide", "nominal_atomic_percent": {"O": 69.83, "Ta": 19.0, "Ti": 11.16}, "how_its_cells_were_made": "The learned potential PET-MAD-S 1.6 cooled 6 melts of about 98 atoms (starting temperature 3900 to 4400 K) at 86 to 96 K/ps, with its pressure corrected to DFT's, to 45% of their starting temperature, and then to 300 K in a few ps. VASP, in r²SCAN+rVV10 without spin, then relaxed each glass's atoms and volume at 0 K. Springs kept the hot anions from pairing. So fast a quench leaves more disorder than a real glass has, and the composition may really crystallise or unmix.", "cell": "Number 3 of 6. One cell's values scatter about the glass's.", "atoms_in_the_cell": {"O": 67, "Ta": 18, "Ti": 11}, "structure": {"method": "A learned potential's quench, last relaxed in r²SCAN+rVV10 by our DFT code.", "cubic_cell_side_angstrom": 10.575, "positions_angstrom": {"O": [[0.99, 0.33, 3.02], [4.21, 3.17, 7.44], [9.57, 4.76, 5.67], [5.22, 10.33, 0.65], [2.07, 9.4, 4.52], [10.34, 5.41, 8.72], [6.89, 8.28, 4.36], [5.25, 6.11, 7.0], [4.99, 0.96, 5.73], [8.36, 2.12, 6.1], [8.33, 6.06, 9.96], [9.48, 7.17, 4.05], [7.44, 0.38, 4.05], [9.83, 2.69, 8.93], [7.43, 5.93, 5.41], [9.44, 0.07, 7.79], [6.78, 9.55, 9.19], [3.5, 7.91, 2.83], [6.49, 1.66, 1.5], [2.03, 2.08, 8.78], [1.16, 8.95, 0.73], [4.77, 8.66, 5.69], [0.34, 1.14, 0.7], [6.44, 4.45, 2.0], [7.84, 3.24, 3.94], [5.81, 5.21, 9.69], [3.67, 3.85, 9.85], [1.08, 7.48, 9.1], [5.83, 1.74, 9.19], [1.05, 3.69, 0.7], [0.5, 1.96, 6.48], [8.06, 3.69, 0.22], [1.75, 10.26, 6.69], [8.54, 0.52, 10.5], [5.13, 10.08, 3.22], [3.0, 5.83, 8.4], [2.52, 1.98, 5.18], [0.43, 7.01, 6.45], [5.9, 3.78, 5.6], [1.05, 5.01, 3.83], [0.09, 6.33, 0.91], [8.55, 7.6, 7.22], [0.15, 2.38, 4.16], [5.6, 6.93, 1.18], [3.25, 5.2, 2.01], [3.16, 4.3, 4.78], [2.75, 6.98, 5.43], [7.73, 4.2, 7.78], [1.25, 7.22, 2.98], [2.3, 2.52, 2.49], [9.09, 1.62, 2.43], [1.42, 4.44, 6.78], [3.2, 10.22, 1.87], [9.69, 4.1, 2.3], [4.86, 6.1, 4.03], [8.28, 6.55, 2.02], [9.88, 10.57, 5.05], [7.11, 9.84, 6.56], [3.05, 8.37, 7.88], [3.85, 1.94, 0.62], [9.29, 8.66, 9.75], [3.5, 0.08, 9.21], [4.79, 2.3, 3.45], [9.56, 9.23, 2.02], [3.69, 8.33, 0.1], [6.88, 8.89, 1.72], [0.82, 10.29, 9.32]], "Ta": [[8.24, 9.28, 7.99], [10.22, 5.95, 2.66], [1.12, 0.52, 5.08], [6.05, 10.14, 5.01], [7.81, 3.9, 5.85], [4.37, 2.75, 5.25], [7.76, 3.01, 2.03], [2.82, 6.11, 3.73], [2.86, 3.67, 1.02], [0.37, 1.35, 8.24], [6.85, 5.68, 0.64], [1.8, 9.19, 2.53], [2.4, 9.11, 9.51], [6.66, 0.53, 10.29], [4.85, 8.65, 1.62], [4.54, 4.87, 8.3], [5.79, 6.89, 5.35], [0.41, 2.34, 2.1]], "Ti": [[1.33, 3.59, 5.24], [9.35, 6.61, 5.81], [2.9, 8.7, 6.13], [8.14, 8.31, 2.78], [10.06, 6.98, 9.9], [10.03, 10.07, 0.4], [1.26, 6.02, 7.74], [4.6, 1.04, 2.11], [3.81, 1.9, 9.17], [8.87, 1.42, 4.46], [8.87, 4.23, 9.15]]}}, "density": {"method": "The volume that VASP's r²SCAN+rVV10 gave after the learned potential's quench.", "known_error": "It was 4% from the measured density (root mean square) in 45 oxide glasses and dense films.", "g_per_cm3": 6.82}, "thermal_conductivity": {"method": "Calculated by the harmonic theory of Allen and Feldman, in r²SCAN+rVV10 without spin, by our plane-wave PAW DFT code. That relaxed the cell's atoms again at its volume, to 0.003 eV/Å, and found its force constants by perturbation theory, at 500 eV and Γ. They were interpolated to 4×4×4 wavevectors, with the long-ranged forces of the Born charges. A mode's diffusivity sums its couplings to the others by the heat flux, and we gave that sum's delta function a Gaussian's standard deviation of 1.2 meV, which is four spacings of the lower half of the modes. The modes have Bose–Einstein statistics, and the structure is frozen at every temperature. Anharmonicity, the long free paths of sound waves, any electrons' heat and a film's interfaces are left out.", "known_error": "It usually reads low, and it failed its check on films. For about 55 bulk oxide glasses at room temperature, it gave a median 0.8 of the measured value, and 0.65 to 1.1 for eight in ten. About a quarter of those were measured as diffusivities, which we multiplied by our own heat capacities. For 19 oxide and nitride films the median was 0.8 too, but that range was 0.5 to 1.6, and it predicted the changes between one laboratory's films no better than assuming none. In–Zn and In–Ga–Zn oxides read 0.45 to 0.75, and no oxide of Hf or Zr could be checked. Other temperatures are nearly unchecked, and the cold values can be much lower still, as Si₃N₄'s was at 100 K.", "at_300_k_w_per_m_k": 0.856, "along_x_y_and_z_at_300_k_w_per_m_k": [0.871, 0.872, 0.826], "by_temperature_w_per_m_k": {"100 K": 0.412, "150 K": 0.578, "200 K": 0.7, "250 K": 0.79, "300 K": 0.856, "400 K": 0.944, "500 K": 0.995, "600 K": 1.03}}, "dielectric_response": {"method": "Perturbation theory in r²SCAN+rVV10 by our DFT code, on a shifted 2×2×2 mesh, with the ions' part from the harmonic modes at Γ. One soft mode can dominate that part in a cell.", "known_error": "These weren't themselves checked against measurements. In 356 oxide cells both constants were a median 2% above those of a method in VASP, whose static constant erred by about 25% against measured oxides. That one was 1.6 to 1.8 times too high for five of nine films with much La or Zr, and only 0.4 to 0.6 of the four highest measured constants, those of Nb₂O₅, SrTa₂O₆, LaLuO₃ and a bismuth borate.", "electronic_dielectric_constant": 5.06, "static_dielectric_constant": 26.6, "mean_born_charges_e": {"O": -2.65, "Ta": 6.56, "Ti": 5.39}}, "run_times": ["r²SCAN+rVV10 relaxation, perturbation theory with a field and Allen–Feldman sums in our DFT code (96 atoms): 501 s on 16 vCPUs (AMD EPYC)."]}